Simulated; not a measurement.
{"formula": "CaV4O9", "space_group": "P4/n", "property": "core-level binding energy in X-ray photoemission", "of": {"line": "Ca 2p3/2"}, "method": {"name": "HSE06 without the valence electrons' spin–orbit coupling, with a core electron taken out of one atom in a supercell of 56 atoms, and the valence electrons relaxed (ΔSCF)", "program": "dft", "known_error": "In our tests without moments, this calculation in HSE06 missed 25 measured lines of B to Ti by 0.45 eV on average, mostly on the low side."}, "notes": ["The spins were started in the crystal's antiferromagnetic order, but without its U.", "Counted from the valence band's top, an energy tells as much of that top as of the atom's charge, and a spectrum that is counted from the Fermi level would lie higher.", "The energies are the calculation's own, with no measured line to set their scale. In the supercell, the DFT code's search for a lower state of the electrons was off. Satellites, vibrations and surfaces are left out.", "The remaining notes are on the crystal's structure and ground state.", "r²SCAN+U can choose the wrong magnetic order, or give one to a crystal that really has none.", "A U can give moments to a compound with one d electron that really has none, as it does the metal SrVO₃, and VO₂, whose ions really pair."], "caution": "The crystal's structure or ground state is in some doubt; see the notes after the results.", "values": {"binding_energy_from_the_valence_band_top_eV": 343.94, "counted_from": "the valence band's top"}, "structure": {"origin_choice": 2, "cell": {"a": 8.303, "c": 5.007}, "sites": [["Ca", "2c", 0.25, 0.25, 0.3361], ["V", "8g", 0.0367, 0.6589, 0.1306], ["O", "2a", 0.25, 0.75, 0], ["O", "8g", 0.0002, 0.3227, 0.5552], ["O", "8g", 0.0434, 0.1431, 0.0334]], "relaxed_in": "r²SCAN+U (U = 1 eV on V)", "starting_structure": "a measured one from the Crystallography Open Database"}, "ground_state": {"method": "r²SCAN+U", "program": "dft", "energy_above_hull_meV_per_atom": 6, "magnetic_order": "antiferromagnetic", "kind_of_order_is_decided_in_this_method": false}, "notes_on_the_results": {"notes": ["The same calculation in plain r²SCAN gives 348.01 eV. Part of that difference is the core's own, and alike in all of the element's crystals.", "The hole leaves the supercell charged. The DFT code adds 0.54 eV for its periodic images, with the electrons' permittivity of 4.2 to 4.3 that it gives in PBEsol+U.", "The remaining notes are on the crystal's structure and ground state.", "Learned potentials relaxed some other structures of this formula and put them higher, and DFT didn't calculate them, so one may still be lower.", "The magnetic order is undecided, since the lowest states are too close to rank with confidence."]}, "run_times": {"this_property": ["HSE06 single point (56 atoms, 8 k-points, spin-polarised): 7.0 min on 16 vCPUs (AMD EPYC).", "PBEsol+U DFPT permittivity and Born charges with their ground state (56 atoms, 36 k-points, 144-point k-mesh for the field's response in a reduced basis, spin-polarised): 11 min on 32 vCPUs (AMD EPYC).", "pydefect, image-charge correction: 1 s on 4 vCPUs (Intel Xeon).", "HSE06 ΔSCF core-level binding energy from a ground state and a core-hole run (56 atoms, 8 k-points, spin-polarised): 18 min on 32 vCPUs (AMD EPYC).", "r²SCAN+U single point (56 atoms, 8 k-points, spin-polarised): 99 s on 4 vCPUs (Intel Xeon).", "r²SCAN single point (56 atoms, 8 k-points, spin-polarised): 91 s on 4 vCPUs (Intel Xeon).", "r²SCAN ΔSCF core-level binding energy from a ground state and a core-hole run (56 atoms, 8 k-points, spin-polarised): 78 s on 16 vCPUs (AMD EPYC).", "Together these used 18 vCPU-hours."]}}